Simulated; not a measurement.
{"series": "Ions by the loss of I from SiFₙI2, in the gas", "what_changes": "the number of F ligands, n", "about": "These values are gathered from the members' own records, and the series may have further members that aren't given here. A pair of members is compared in the methods that have both. The methods disagree on it if two put it in opposite orders, each by more than any stated margin, and it's otherwise too close to tell if one is within that margin. Signs are counted likewise. A percentage is null where the mean size is within the margin. Agreement between methods doesn't show that they're right.", "quantities": [{"quantity": "the threshold at 0 K of dissociative attachment, with the electron on what is lost, in eV", "methods_and_checks": ["A threshold is the least energy that an electron has to bring for the parts at rest, with no barrier or resonance calculated, and a negative one means that the step gives out energy. Single points in PySCF, in a triple-zeta basis with diffuse functions (quadruple zeta for CCSD(T)), on ωB97X-D3(BJ) structures, with a shared spin–orbit shift and, unless the value is vertical, zero-point energy. A member may never have been made. Each ion has the lowest form that any start reached. Other isomers weren't searched for, and may lie lower. Thresholds of attachment aren't checked against measurements."], "members": [{"member": "e⁻ + SiI2 → SiI + I⁻", "ωB97M-V": -0.11, "PBE0-D3(BJ)": -0.09, "r²SCAN-D4": -0.16, "B2GP-PLYP-D3(BJ)": -0.08, "CCSD(T)": -0.19}, {"member": "e⁻ + SiFI2 → SiFI + I⁻", "ωB97M-V": -1.73, "PBE0-D3(BJ)": -1.34, "r²SCAN-D4": -1.3, "B2GP-PLYP-D3(BJ)": -1.45, "CCSD(T)": -1.63}, {"member": "e⁻ + SiF2I2 → SiF2I + I⁻", "ωB97M-V": 0.23, "PBE0-D3(BJ)": 0.17, "r²SCAN-D4": 0.08, "B2GP-PLYP-D3(BJ)": 0.23, "CCSD(T)": 0.2}], "agreement": {"margin": 0.05, "all methods": {"on_each_member's_sign": {"agree": 3, "disagree": 0}, "on_each_pair's_order": {"agree": 3, "disagree": 0}}, "PBE0-D3(BJ) against ωB97M-V": {"on_each_member's_sign": {"agree": 3, "disagree": 0}, "on_each_pair's_order": {"agree": 3, "disagree": 0}, "mean_difference": 0.117, "mean_absolute_difference_as_percent_of_the_mean_size": 22.7, "mean_absolute_difference_in_changes_between_members_as_percent_of_their_mean_size": 23.0}, "r²SCAN-D4 against ωB97M-V": {"on_each_member's_sign": {"agree": 3, "disagree": 0}, "on_each_pair's_order": {"agree": 3, "disagree": 0}, "mean_difference": 0.0767, "mean_absolute_difference_as_percent_of_the_mean_size": 30.4, "mean_absolute_difference_in_changes_between_members_as_percent_of_their_mean_size": 29.6}, "B2GP-PLYP-D3(BJ) against ωB97M-V": {"on_each_member's_sign": {"agree": 3, "disagree": 0}, "on_each_pair's_order": {"agree": 3, "disagree": 0}, "mean_difference": 0.103, "mean_absolute_difference_as_percent_of_the_mean_size": 15.0, "mean_absolute_difference_in_changes_between_members_as_percent_of_their_mean_size": 14.3}, "CCSD(T) against ωB97M-V": {"on_each_member's_sign": {"agree": 3, "disagree": 0}, "on_each_pair's_order": {"agree": 3, "disagree": 0}, "mean_difference": -0.00333, "mean_absolute_difference_as_percent_of_the_mean_size": 10.1, "mean_absolute_difference_in_changes_between_members_as_percent_of_their_mean_size": 9.2}}}, {"quantity": "the threshold at 0 K of dissociative ionisation, in eV", "methods_and_checks": ["A threshold is the least energy that an electron has to bring for the parts at rest, with no barrier or resonance calculated, and a negative one means that the step gives out energy. Single points in PySCF, in a triple-zeta basis with diffuse functions (quadruple zeta for CCSD(T)), on ωB97X-D3(BJ) structures, with a shared spin–orbit shift and, unless the value is vertical, zero-point energy. A member may never have been made. Each ion has the lowest form that any start reached. Other isomers weren't searched for, and may lie lower. The check that follows covers only the members that are marked as within it. On 16 measured thresholds of dissociative ionisation (of halomethanes, three hydrides and three carbonyls), ωB97M-V is off by a mean of 0.25 eV (2.1%), which passes the limit of 3% that was set beforehand, as do its trends."], "members": [{"member": "e⁻ + SiI2 → SiI⁺ + I + 2 e⁻", "ωB97M-V": 9.9, "PBE0-D3(BJ)": 10.21, "r²SCAN-D4": 10.2, "B2GP-PLYP-D3(BJ)": 9.99, "CCSD(T)": 9.93}, {"member": "e⁻ + SiFI2 → SiFI⁺ + I + 2 e⁻", "ωB97M-V": 10.67, "PBE0-D3(BJ)": 10.94, "r²SCAN-D4": 10.92, "B2GP-PLYP-D3(BJ)": 10.79, "CCSD(T)": 10.74}, {"member": "e⁻ + SiF2I2 → SiF2I⁺ + I + 2 e⁻", "ωB97M-V": 11.21, "PBE0-D3(BJ)": 11.37, "r²SCAN-D4": 11.34, "B2GP-PLYP-D3(BJ)": 11.24, "CCSD(T)": 11.21}], "agreement": {"margin": 0.05, "all methods": {"on_each_member's_sign": {"agree": 3, "disagree": 0}, "on_each_pair's_order": {"agree": 3, "disagree": 0}}, "PBE0-D3(BJ) against ωB97M-V": {"on_each_member's_sign": {"agree": 3, "disagree": 0}, "on_each_pair's_order": {"agree": 3, "disagree": 0}, "mean_difference": 0.247, "mean_absolute_difference_as_percent_of_the_mean_size": 2.3, "mean_absolute_difference_in_changes_between_members_as_percent_of_their_mean_size": 11.5}, "r²SCAN-D4 against ωB97M-V": {"on_each_member's_sign": {"agree": 3, "disagree": 0}, "on_each_pair's_order": {"agree": 3, "disagree": 0}, "mean_difference": 0.227, "mean_absolute_difference_as_percent_of_the_mean_size": 2.1, "mean_absolute_difference_in_changes_between_members_as_percent_of_their_mean_size": 13.0}, "B2GP-PLYP-D3(BJ) against ωB97M-V": {"on_each_member's_sign": {"agree": 3, "disagree": 0}, "on_each_pair's_order": {"agree": 3, "disagree": 0}, "mean_difference": 0.08, "mean_absolute_difference_as_percent_of_the_mean_size": 0.8, "mean_absolute_difference_in_changes_between_members_as_percent_of_their_mean_size": 6.9}, "CCSD(T) against ωB97M-V": {"on_each_member's_sign": {"agree": 3, "disagree": 0}, "on_each_pair's_order": {"agree": 3, "disagree": 0}, "mean_difference": 0.0333, "mean_absolute_difference_as_percent_of_the_mean_size": 0.3, "mean_absolute_difference_in_changes_between_members_as_percent_of_their_mean_size": 5.3}}}, {"quantity": "the threshold at 0 K of dissociative attachment, with the electron on what remains, in eV", "methods_and_checks": ["A threshold is the least energy that an electron has to bring for the parts at rest, with no barrier or resonance calculated, and a negative one means that the step gives out energy. Single points in PySCF, in a triple-zeta basis with diffuse functions (quadruple zeta for CCSD(T)), on ωB97X-D3(BJ) structures, with a shared spin–orbit shift and, unless the value is vertical, zero-point energy. A member may never have been made. Each ion has the lowest form that any start reached. Other isomers weren't searched for, and may lie lower. Thresholds of attachment aren't checked against measurements."], "members": [{"member": "e⁻ + SiI2 → SiI⁻ + I", "ωB97M-V": 1.4, "PBE0-D3(BJ)": 1.31, "r²SCAN-D4": 1.22, "B2GP-PLYP-D3(BJ)": 1.4, "CCSD(T)": 1.23}, {"member": "e⁻ + SiFI2 → SiFI⁻ + I", "ωB97M-V": 0.12, "PBE0-D3(BJ)": 0.35, "r²SCAN-D4": 0.39, "B2GP-PLYP-D3(BJ)": 0.32, "CCSD(T)": 0.16}, {"member": "e⁻ + SiF2I2 → SiF2I⁻ + I", "ωB97M-V": 0.15, "PBE0-D3(BJ)": 0.38, "r²SCAN-D4": 0.42, "B2GP-PLYP-D3(BJ)": 0.35, "CCSD(T)": 0.27}], "agreement": {"margin": 0.05, "all methods": {"on_each_member's_sign": {"agree": 3, "disagree": 0}, "on_each_pair's_order": {"agree": 2, "disagree": 0, "too_close_to_tell": 1}}, "PBE0-D3(BJ) against ωB97M-V": {"on_each_member's_sign": {"agree": 3, "disagree": 0}, "on_each_pair's_order": {"agree": 2, "disagree": 0, "too_close_to_tell": 1}, "mean_difference": 0.123, "mean_absolute_difference_as_percent_of_the_mean_size": 32.9, "mean_absolute_difference_in_changes_between_members_as_percent_of_their_mean_size": 25.0}, "r²SCAN-D4 against ωB97M-V": {"on_each_member's_sign": {"agree": 3, "disagree": 0}, "on_each_pair's_order": {"agree": 2, "disagree": 0, "too_close_to_tell": 1}, "mean_difference": 0.12, "mean_absolute_difference_as_percent_of_the_mean_size": 43.1, "mean_absolute_difference_in_changes_between_members_as_percent_of_their_mean_size": 35.2}, "B2GP-PLYP-D3(BJ) against ωB97M-V": {"on_each_member's_sign": {"agree": 3, "disagree": 0}, "on_each_pair's_order": {"agree": 2, "disagree": 0, "too_close_to_tell": 1}, "mean_difference": 0.133, "mean_absolute_difference_as_percent_of_the_mean_size": 24.0, "mean_absolute_difference_in_changes_between_members_as_percent_of_their_mean_size": 15.6}, "CCSD(T) against ωB97M-V": {"on_each_member's_sign": {"agree": 3, "disagree": 0}, "on_each_pair's_order": {"agree": 2, "disagree": 0, "too_close_to_tell": 1}, "mean_difference": -0.00333, "mean_absolute_difference_as_percent_of_the_mean_size": 19.8, "mean_absolute_difference_in_changes_between_members_as_percent_of_their_mean_size": 22.7}}}]}